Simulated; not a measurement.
{"material": "amorphous SiO₂/largely crystalline HfO₂ with an oxide layer of 50% Pb and 50% Ti", "family": "dipole layers between amorphous silica and largely crystalline hafnia", "design": {"dopant": "Ti", "codopant": "Pb", "share": 50}, "added_cations_1e14_per_cm2": {"Pb": 3.63, "Ti": 3.63}, "method": "Learned potentials made this structure. NEP89 quenched the two films, and PET-MAD relaxed them, and then, with every mass set to 25 u, melted the middle of the stack at 5000 K, held it at 3200 K for 4.5 ps, cooled it to 1400 K in 9 ps and then to 100 K, and relaxed it. r²SCAN at 500 eV (PAW, Γ point, dipole correction) then relaxed it for up to 12 steps, towards 0.12 eV/Å. Atoms tagged 0 stayed where the potentials put them, and those tagged 2 moved as one body. The undoped stacks' and crystalline oxides' values were calculated beforehand in the DFT code, with the same PAW files. A threshold shift is the vacuum step of a blank, which is the same stack with a layer of HfO₂, less this stack's.", "check_against_measurements": "This method missed its check: for six elements, differences between mean shifts were 0.32 V off, where 0.25 was allowed and predicting no change gives 0.44. That supports a large change's direction, and not its size. The other quantities are unchecked. No measured shift was compared for Pb. Measured with Ti alone, in other stacks: about +0.25 V for 1 nm of its oxide (Maeng et al., Applied Physics Letters 96, 082905, 2010).", "limits": "There is no silicon channel, gate metal or fixed charge, and the layer was put at the interface by hand. The potentials have no explicit long-range electrostatics. PET-MAD's energies favour large dipoles more than r²SCAN's do, so it probably exaggerates differences between layers. The slab's free faces can set its gap. The melt's height is fixed by an assumed volume for each oxide, which the added thickness mostly repeats.", "note": "This is one small glass. Its step scatters from glass to glass by 0.6 to 1.2 V, depending on the layer, so only the mean of many is a prediction. A state's shares are as the DFT code divides it among the atoms, and another division would give other shares.", "zero_of_the_shifts": "The blank only adds HfO₂ to HfO₂, which should shift nothing, yet its vacuum step lies 0.26 ± 0.05 V from that of the stack with no layer, for an unknown cause. So the zero of these shifts is unsure by about that much, and those from the blank were mostly more negative than the measured ones.", "threshold_shift_of_all_cells_V": {"mean": -0.456, "standard_error": 0.061, "cells": 127, "mean_from_the_stack_with_no_layer": -0.196}, "r2SCAN": {"vacuum_step_hafnia_less_silica_eV": -0.639, "slab_gap_eV": 2.792, "highest_filled_state_shares": {"O": 0.95, "Si": 0.0, "Hf": 0.04, "Ti": 0.0, "Pb": 0.0}, "lowest_empty_state_shares": {"O": 0.21, "Si": 0.0, "Hf": 0.03, "Ti": 0.71, "Pb": 0.05}, "threshold_shift_V": -0.277, "largest_force_left_eV_per_angstrom": 0.094, "dopants": {"Pb": {"effective_coordination_number": 2.72, "oxygen_bond_angstrom": 2.271, "share_of_its_oxygens_on_Si": 0.17, "share_of_its_oxygens_on_Hf": 0.83}, "Ti": {"effective_coordination_number": 4.55, "oxygen_bond_angstrom": 1.889, "share_of_its_oxygens_on_Si": 0.18, "share_of_its_oxygens_on_Hf": 0.88}}, "Si_O_Si_bridges": 44, "oxygens_on_one_Si": 8, "O_O_bonds": 0}, "structure_from_the_learned_potentials": {"cell_angstrom": [10.5, 10.5, 30.0], "elements": "O O O O O O O O O O Si O O Si O Si O Si Si Si O O Si O Si Si O O O O O O O O O Si Si Si Si O O O O Si Si Si Si O O O O O O Si O Si Si Si O Si Si O O O Si O O O O O O O O O Hf O O Hf O O O O Hf Hf O Hf Hf O O O O O O O Hf Hf Hf O O O Hf O O O O Hf O O O O O Hf Hf O O O O Hf O O O Hf Hf O O Hf Hf O O O Hf O Hf O O Hf Hf O Hf O Hf O O O O O O O O O O Ti O Pb O Pb Ti O Pb Pb O Ti O Ti", "tags": "11111101011001100110110011000111111010000000110010101101010001010100000021221212222211112112111112211221111222121222221121212211222221111121221111111111111111111111", "positions_angstrom": [[9.955, 5.804, 13.909], [1.569, 5.112, 12.347], [9.793, 9.73, 11.183], [1.517, 0.389, 10.049], [3.17, 6.003, 10.446], [9.726, 4.783, 11.397], [4.453, 9.65, 7.111], [10.458, 0.708, 13.711], [8.537, 1.467, 6.662], [8.786, 7.17, 10.958], [2.159, 6.454, 11.678], [7.376, 3.233, 5.349], [0.946, 4.693, 7.351], [3.376, 2.174, 13.152], [5.797, 0.076, 10.937], [6.876, 3.673, 9.272], [5.668, 2.308, 6.874], [5.566, 10.432, 12.529], [1.542, 1.945, 10.553], [7.638, 4.477, 6.39], [7.457, 4.806, 10.267], [6.961, 2.127, 9.774], [7.037, 1.801, 6.134], [3.736, 7.984, 9.17], [1.103, 0.744, 14.888], [0.003, 10.292, 9.834], [4.227, 7.091, 6.763], [0.634, 2.072, 6.942], [2.06, 8.692, 7.244], [6.918, 10.373, 13.438], [3.844, 3.615, 13.683], [3.108, 7.166, 12.791], [8.383, 1.952, 12.755], [0.102, 2.009, 11.303], [0.858, 7.487, 11.541], [10.15, 5.696, 7.374], [9.843, 8.167, 11.712], [1.544, 3.213, 7.68], [5.978, 0.838, 9.521], [6.539, 0.26, 5.757], [0.088, 8.867, 9.076], [5.784, 6.479, 8.739], [7.687, 3.846, 7.888], [4.573, 2.698, 8.0], [4.699, 7.518, 12.737], [4.558, 6.792, 9.875], [0.469, 8.68, 7.494], [9.09, 5.178, 6.249], [5.318, 7.13, 11.269], [5.279, 3.87, 8.914], [4.698, 9.134, 12.86], [10.352, 9.984, 6.718], [2.728, 2.177, 11.649], [9.968, 1.971, 12.786], [9.738, 0.863, 8.849], [0.036, 4.806, 12.799], [5.798, 6.813, 7.132], [8.859, 5.65, 10.352], [4.536, 1.378, 8.956], [9.944, 0.983, 7.248], [3.575, 8.362, 7.58], [7.327, 8.128, 15.474], [6.461, 5.6, 6.303], [2.331, 1.654, 14.284], [6.073, 9.755, 6.974], [4.793, 1.273, 13.123], [9.519, 5.755, 8.868], [6.605, 8.215, 6.822], [3.15, 3.108, 7.339], [6.627, 10.364, 8.389], [1.504, 2.949, 9.268], [10.481, 7.232, 6.977], [4.683, 1.384, 22.834], [4.856, 6.691, 19.501], [1.181, 8.105, 24.223], [1.178, 9.359, 22.64], [7.487, 4.964, 18.81], [6.43, 5.52, 23.123], [6.705, 5.097, 16.184], [1.183, 6.633, 22.836], [6.429, 4.145, 24.593], [8.177, 9.361, 22.64], [9.931, 5.522, 23.123], [4.683, 2.853, 24.225], [6.174, 2.918, 20.575], [1.423, 9.858, 20.37], [8.5, 8.308, 17.476], [9.621, 2.67, 20.598], [8.18, 6.636, 22.833], [1.015, 4.221, 19.11], [3.095, 0.155, 21.058], [1.184, 4.107, 22.643], [0.351, 1.329, 16.24], [7.854, 7.96, 19.909], [4.544, 4.542, 20.5], [0.482, 6.156, 19.512], [3.26, 7.644, 18.63], [2.933, 1.706, 24.651], [2.93, 4.146, 24.602], [1.782, 9.827, 15.183], [8.957, 1.318, 16.986], [9.926, 1.707, 24.65], [2.933, 6.957, 24.651], [6.48, 5.446, 21.033], [7.874, 0.374, 15.658], [8.051, 3.831, 20.53], [8.598, 10.14, 18.395], [6.43, 9.397, 24.599], [8.181, 1.388, 22.825], [4.681, 6.635, 22.832], [1.504, 7.786, 20.099], [9.928, 0.271, 23.124], [4.795, 1.349, 20.444], [6.43, 6.954, 24.65], [9.931, 6.956, 24.649], [4.687, 9.36, 22.638], [4.678, 4.108, 22.642], [2.93, 0.271, 23.123], [2.9, 5.439, 21.007], [9.988, 10.32, 20.973], [1.18, 1.383, 22.84], [5.569, 6.952, 16.011], [4.682, 8.105, 24.223], [4.788, 0.866, 18.626], [2.931, 9.398, 24.592], [8.181, 2.855, 24.219], [7.173, 1.964, 14.299], [9.691, 5.439, 20.873], [8.181, 4.113, 22.637], [6.435, 1.704, 24.648], [8.18, 8.105, 24.224], [9.929, 4.148, 24.595], [6.433, 0.268, 23.123], [1.258, 1.23, 19.442], [9.642, 8.97, 15.91], [1.123, 2.896, 20.524], [8.152, 9.812, 20.466], [5.639, 2.776, 15.916], [1.181, 2.856, 24.227], [6.483, 0.202, 20.977], [2.932, 5.518, 23.128], [9.926, 9.398, 24.596], [9.796, 6.996, 18.111], [6.6, 3.788, 13.695], [4.864, 4.127, 18.41], [7.754, 2.536, 18.087], [2.071, 6.278, 17.92], [5.462, 6.818, 13.959], [0.035, 3.33, 13.489], [9.346, 8.418, 13.258], [4.179, 8.007, 16.914], [6.712, 6.565, 19.467], [6.749, 7.314, 17.714], [2.92, 0.795, 17.514], [4.205, 5.428, 15.841], [9.099, 4.929, 15.807], [6.416, 3.713, 17.5], [3.353, 2.843, 20.473], [2.793, 4.268, 17.209], [1.058, 7.816, 15.209], [2.423, 9.466, 18.584], [8.314, 9.278, 14.542], [8.528, 2.773, 15.552], [5.226, 4.207, 14.745]]}, "structure_after_r2SCAN": {"cell_angstrom": [10.5, 10.5, 30.0], "elements": "O O O O O O O O O O Si O O Si O Si O Si Si Si O O Si O Si Si O O O O O O O O O Si Si Si Si O O O O Si Si Si Si O O O O O O Si O Si Si Si O Si Si O O O Si O O O O O O O O O Hf O O Hf O O O O Hf Hf O Hf Hf O O O O O O O Hf Hf Hf O O O Hf O O O O Hf O O O O O Hf Hf O O O O Hf O O O Hf Hf O O Hf Hf O O O Hf O Hf O O Hf Hf O Hf O Hf O O O O O O O O O O Ti O Pb O Pb Ti O Pb Pb O Ti O Ti", "tags": "11111101011001100110110011000111111010000000110010101101010001010100000021221212222211112112111112211221111222121222221121212211222221111121221111111111111111111111", "positions_angstrom": [[10.102, 5.802, 13.899], [1.641, 5.08, 12.293], [9.876, 9.735, 11.177], [1.575, 0.37, 9.964], [3.24, 5.962, 10.419], [9.767, 4.786, 11.385], [4.453, 9.65, 7.111], [10.543, 0.683, 13.643], [8.537, 1.467, 6.662], [8.835, 7.176, 10.931], [2.23, 6.427, 11.644], [7.376, 3.233, 5.349], [0.946, 4.693, 7.351], [3.483, 2.207, 13.042], [5.808, 0.033, 10.903], [6.876, 3.673, 9.272], [5.668, 2.308, 6.874], [5.62, 10.422, 12.501], [1.628, 1.912, 10.506], [7.638, 4.477, 6.39], [7.473, 4.802, 10.266], [6.957, 2.127, 9.775], [7.037, 1.801, 6.134], [3.736, 7.984, 9.17], [1.224, 0.767, 14.78], [0.041, 10.304, 9.816], [4.227, 7.091, 6.763], [0.634, 2.072, 6.942], [2.06, 8.692, 7.244], [6.994, 10.378, 13.357], [3.955, 3.655, 13.536], [3.189, 7.137, 12.752], [8.476, 1.931, 12.669], [0.208, 1.97, 11.274], [0.938, 7.461, 11.469], [10.15, 5.696, 7.374], [9.933, 8.153, 11.651], [1.544, 3.213, 7.68], [5.978, 0.838, 9.521], [6.539, 0.26, 5.757], [0.088, 8.867, 9.076], [5.784, 6.479, 8.739], [7.687, 3.846, 7.888], [4.573, 2.698, 8.0], [4.768, 7.54, 12.676], [4.579, 6.798, 9.854], [0.469, 8.68, 7.494], [9.09, 5.178, 6.249], [5.367, 7.199, 11.201], [5.279, 3.87, 8.914], [4.731, 9.147, 12.866], [10.352, 9.984, 6.718], [2.862, 2.158, 11.531], [10.05, 1.961, 12.739], [9.738, 0.863, 8.849], [0.112, 4.795, 12.768], [5.798, 6.813, 7.132], [8.876, 5.645, 10.356], [4.536, 1.378, 8.956], [9.944, 0.983, 7.248], [3.575, 8.362, 7.58], [7.513, 8.165, 15.332], [6.461, 5.6, 6.303], [2.409, 1.701, 14.138], [6.073, 9.755, 6.974], [4.878, 1.285, 13.068], [9.519, 5.755, 8.868], [6.605, 8.215, 6.822], [3.15, 3.108, 7.339], [6.627, 10.364, 8.389], [1.504, 2.949, 9.268], [10.481, 7.232, 6.977], [4.88, 1.378, 22.527], [5.051, 6.696, 19.25], [1.378, 8.099, 23.917], [1.375, 9.353, 22.334], [7.685, 5.0, 18.532], [6.627, 5.514, 22.816], [6.862, 5.104, 15.974], [1.38, 6.627, 22.529], [6.626, 4.14, 24.287], [8.374, 9.355, 22.334], [10.127, 5.516, 22.817], [4.88, 2.847, 23.918], [6.347, 2.929, 20.271], [1.617, 9.92, 20.055], [8.671, 8.334, 17.302], [9.85, 2.702, 20.344], [8.377, 6.63, 22.527], [1.189, 4.254, 18.772], [3.31, 0.152, 20.746], [1.381, 4.102, 22.337], [0.504, 1.4, 16.114], [8.094, 7.983, 19.603], [4.73, 4.542, 20.206], [0.721, 6.189, 19.253], [3.457, 7.698, 18.415], [3.129, 1.7, 24.344], [3.127, 4.141, 24.295], [1.948, 9.874, 15.075], [9.117, 1.346, 16.852], [10.123, 1.701, 24.344], [3.129, 6.951, 24.345], [6.682, 5.428, 20.742], [7.997, 0.417, 15.538], [8.241, 3.795, 20.209], [8.768, 10.183, 18.182], [6.627, 9.391, 24.292], [8.378, 1.383, 22.518], [4.878, 6.63, 22.525], [1.732, 7.832, 19.822], [10.125, 0.265, 22.818], [4.996, 1.339, 20.151], [6.626, 6.949, 24.344], [10.127, 6.951, 24.343], [4.884, 9.354, 22.332], [4.875, 4.102, 22.336], [3.127, 0.265, 22.817], [3.041, 5.41, 20.673], [10.186, 10.345, 20.682], [1.377, 1.378, 22.534], [5.746, 6.985, 15.838], [4.879, 8.099, 23.916], [5.04, 0.816, 18.341], [3.128, 9.392, 24.286], [8.378, 2.849, 23.913], [7.243, 1.964, 14.199], [9.909, 5.461, 20.57], [8.378, 4.107, 22.331], [6.632, 1.698, 24.341], [8.377, 8.1, 23.918], [10.126, 4.143, 24.288], [6.63, 0.262, 22.816], [1.462, 1.29, 19.182], [9.816, 9.085, 15.779], [1.344, 2.974, 20.236], [8.353, 9.826, 20.218], [5.765, 2.797, 15.712], [1.378, 2.851, 23.921], [6.674, 0.206, 20.682], [3.128, 5.513, 22.821], [10.122, 9.392, 24.289], [10.04, 7.048, 17.835], [6.723, 3.79, 13.496], [5.039, 4.134, 18.123], [7.974, 2.587, 18.001], [2.296, 6.334, 17.663], [5.64, 6.824, 13.8], [0.108, 3.317, 13.446], [9.484, 8.384, 13.2], [4.373, 8.079, 16.702], [6.909, 6.58, 19.236], [6.932, 7.313, 17.503], [3.177, 0.847, 17.225], [4.371, 5.495, 15.647], [9.282, 4.932, 15.787], [6.607, 3.72, 17.29], [3.56, 2.842, 20.151], [2.902, 4.301, 16.885], [1.229, 7.855, 15.188], [2.582, 9.516, 18.257], [8.483, 9.337, 14.423], [8.598, 2.804, 15.452], [5.384, 4.25, 14.548]]}, "run_times": ["melt and quench of 2 cells with the learned potential PET-MAD, 64 runs (164 atoms): 3,334 to 6,077 s each on 4 vCPUs (AMD EPYC).", "r²SCAN relaxation, 127 runs (164 atoms): 115 to 1,108 s each on 16 vCPUs (AMD EPYC, Intel Xeon).", "HSE06 single point, 4 runs (164 atoms): 477 to 693 s each on 16 vCPUs (AMD EPYC)."]}